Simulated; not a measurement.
{"material": "amorphous Hf₆₀Al₁₅Zr₁₃Y₁₂ oxide", "family": "amorphous high-κ oxides", "design": {"base": "Hf", "second": "Zr", "second_percent": 13, "third": "Y", "third_percent": 12, "fourth": "Al", "fourth_percent": 15, "nitrogen": 0}, "nominal_atomic_percent": {"Al": 5.24, "Hf": 20.94, "O": 65.1, "Y": 4.19, "Zr": 4.54}, "method": "The learned potential PET-MAD-S 1.6 cooled 6 melts of about 101 atoms (starting temperature 4300 to 4500 K) at 95 to 99 K/ps, with its pressure corrected to DFT's, to 45% of their starting temperature, and then to 300 K in a few ps. r²SCAN+rVV10 then relaxed each glass's atoms and volume at 0 K. Springs kept the hot anions from pairing. So fast a quench leaves more disorder than a real glass has, and the composition may really crystallise or unmix. VASP then calculated the cells in r²SCAN+rVV10 at one k-point, without spin. A cell counts as relaxed if no force is over 0.15 eV/Å. A learned potential proposes how the ions follow a strain or a field, and directions in which it slides are pinned. That can leave one cell's modulus a fifth too high. The moduli are Voigt's averages, an upper bound. Neighbours are counted within 1.32 times the cation's usual distance to its three nearest anions, and their means are over the cations. The mean bond length averages each kind of bond's median. The formation energy is from the elements' crystals and molecules, whose runs had their own cutoff and k-meshes, with no correction. The electrons' responses are plain r²SCAN's. The spectrum is of independent electrons on a finer mesh, with the empty bands raised by HSE06's shift. Tauc's line is fitted where α is 30,000 to 200,000 per cm, and no gap is given where it ends well below the cells' lowest transitions. The index is at 633 nm, from ε∞ in a finite field, with that spectrum's dispersion.", "check_against_measurements": {"summary": "Against measurements on dense films and bulk glasses of oxides and oxynitrides, this method's mean error, and its root-mean-square error in a change, were: density 1% low and 5% (45 cases); Young's modulus 18% low and 21% (29 cases); index 1% high and 3% (34 cases); dielectric constant κ 3% low and 37% (76 cases); Tauc gap 13% low and 23% (31 cases, and 1 with no value). Over amorphous materials of all sorts, they were 1% high and 2% for 50 bond lengths, and 1% high and 13% for 53 coordination numbers. No formation energy or thermal conductivity was compared.", "properties": {"density": {"bar": "met", "least_change_taken_as_resolved": "12%"}, "Young's modulus": {"bar": "missed, with an error in a change of 21% (23% among films), against a bar of 11% and 64% for predicting no change", "least_change_taken_as_resolved": "26%"}, "refractive index": {"bar": "missed, with an error in a change of 4.1% among films, against a bar of 3.5% and 19% for predicting no change", "least_change_taken_as_resolved": "7%"}, "dielectric constant κ": {"bar": "missed, with an error in a change of 37% (45% among films), against a bar of 15% and 90% for predicting no change", "least_change_taken_as_resolved": "57%"}, "Tauc gap": {"bar": "missed, with an error in a change of 23%, against a bar of 9% and 39% for predicting no change", "least_change_taken_as_resolved": "26%"}, "mean bond length": {"bar": "missed, with an error in a change of 2.7% among films, against a bar of 2% and 22% for predicting no change", "least_change_taken_as_resolved": "4%"}, "mean coordination number": {"bar": "missed, with an error in a change of 13% (15% among films), against a bar of 10% and 69% for predicting no change", "least_change_taken_as_resolved": "17%"}}}, "density_g_per_cm3": {"mean": 7.732, "standard_error": 0.088, "cells": 6}, "youngs_modulus_gpa": {"mean": 144.124, "standard_error": 4.683, "cells": 6}, "refractive_index": {"mean": 2.056, "standard_error": 0.017, "cells": 4}, "static_dielectric_constant": {"mean": 20.081, "standard_error": 1.623, "cells": 4}, "tauc_gap_ev": {"mean": 5.339, "standard_error": 0.074, "cells": 4}, "mean_coordination": {"mean": 6.171, "standard_error": 0.025, "cells": 6}, "mean_bond_length_angstrom": {"mean": 2.11, "standard_error": 0.003, "cells": 6}, "formation_energy_ev_per_atom": {"mean": -3.672, "standard_error": 0.009, "cells": 6}, "reuss_lower_bound_on_youngs_modulus_gpa": 118.875, "neighbours": {"Al": {"O": {"number": 4.5, "median_distance_angstrom": 1.799}}, "Hf": {"O": {"number": 6.341, "median_distance_angstrom": 2.107}}, "O": {"Al": {"number": 0.366, "median_distance_angstrom": 1.799}, "Hf": {"number": 2.033, "median_distance_angstrom": 2.107}, "Y": {"number": 0.466, "median_distance_angstrom": 2.341}, "Zr": {"number": 0.448, "median_distance_angstrom": 2.136}}, "Y": {"O": {"number": 7.038, "median_distance_angstrom": 2.341}}, "Zr": {"O": {"number": 6.519, "median_distance_angstrom": 2.136}}}, "spectrum": {"note": "Near and below the gap it includes the defect states that so fast a quench leaves.", "photon_energy_ev": [4.3, 4.8, 5.3, 5.8, 6.3, 6.8, 7.3, 7.8, 8.3], "epsilon_2": [0.0, 0.0, 0.022, 0.257, 0.922, 2.007, 3.273, 4.403, 5.089]}, "notes_on_the_results": {"remarks": ["HSE06's highest filled and lowest empty levels at Γ, which may be a defect's, lie 5.34, 5.21, 5.11, 5.39 eV apart in the cells. It puts the six levels on each side of the gap 1.13 eV further apart, on average, than r²SCAN does.", "Tauc's line is fitted to the cells' mean r²SCAN spectrum of independent electrons, raised by that much, where α is 30,000 to 200,000 cm⁻¹. α first reaches 10,000 cm⁻¹ at 5.55 eV and 100,000 cm⁻¹ at 6.25 eV.", "The cells' own indices are 2.041, 2.102, 2.054, 2.025, and those cells' mean density is 7.784 g/cm³."]}, "run_times": ["melt and quench on the learned potential PET-MAD-S 1.6 (with VASP's single points, to correct its pressure), 6 runs (98 to 103 atoms): 4,875 to 6,745 s each on 4 vCPUs (AMD EPYC).", "r²SCAN+rVV10 relaxation in VASP, 6 runs (98 to 103 atoms): 291 to 931 s each on 16 vCPUs (AMD EPYC).", "r²SCAN response to a field in VASP, 4 runs (98 to 103 atoms): 769 to 2,167 s each on 16 vCPUs (AMD EPYC, Intel Xeon).", "r²SCAN+rVV10 force constants in VASP, 4 runs (98 to 103 atoms): 452 to 632 s each on 16 vCPUs (AMD EPYC).", "r²SCAN+rVV10 elastic constants in VASP, 6 runs (98 to 103 atoms): 741 to 1,212 s each on 16 vCPUs (AMD EPYC, Intel Xeon).", "HSE06 levels in VASP, 4 runs (98 to 103 atoms): 154 to 320 s each on 16 vCPUs (AMD EPYC, Intel Xeon).", "r²SCAN optical spectrum in VASP, 4 runs (98 to 103 atoms): 518 to 823 s each on 16 vCPUs (AMD EPYC, Intel Xeon)."]}